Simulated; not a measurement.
{"material": "rutile TiO₂ with 1 Nd for Ti and 1 Ta for Ti in 8 formula units, in the lowest arrangement found, stress-free", "wanted": "its permittivity, soft modes and gap, as a capacitor's dielectric", "series": ["rutile TiO₂ with 1 M for Ti and 1 Ta for Ti in 8 formula units, in the lowest arrangement found, stress-free: M changes", "rutile TiO₂ with 1 Nd for Ti in 8 formula units, made neutral, in the lowest arrangement found, stress-free: what makes it neutral changes", "rutile TiO₂ with 1 Nd for Ti and 1 M for Ti in 8 formula units, in the lowest arrangement found, stress-free: M changes", "rutile TiO₂ with n times 1 Nd for Ti and 1 Ta for Ti, in the lowest arrangement found, stress-free: the share changes"], "method": "Plane-wave PAW DFT in VASP 6.6.1 (a patched build, r10 and r13), at 0 K and without spin, in a neutral periodic cell, Ti₆NdTaO₁₆. It has a cutoff of 600 eV, mostly the GW potentials, a correction for Pulay stress, and 16 k-points, moved a quarter of a step off Γ. The 4f shell of Nd is held in the core. The learned potential PET-MAD relaxed all 4 distinct arrangements of the added and missing atoms. It then searched for distortions from 37 shaken starts, and PBEsol relaxed its lowest 3 minima and went on from the lowest. As the cell repeats, its added Nd and Ta atoms form endless rows of sites under 4.7 Å apart. Each functional relaxed the atoms and the lattice itself, and went on downhill wherever a vibration at Γ was unstable, alone or with a strain, whose stiffness was taken from the learned potential. So only distortions with this cell's period were tried. Since the functionals then had different forms of the rutile cell, PBEsol relaxed another functional's form too. That gave no minimum of this phase over 0.5 meV per formula unit below the one that each functional already had, which may be such a form itself. Force constants are by central differences: along all 69 directions in PBEsol, and along the soft and polar ones (26 in r²SCAN+rVV10 and 29 in the LDA) in the others, with PBEsol's between the rest. Optical permittivities and Born charges are by perturbation theory, which VASP doesn't have for meta-GGAs. So each permittivity that is labelled r²SCAN+rVV10 has that functional's structure and forces, but PBEsol's optical part and Born charges on that structure. For fields of 1 MV/cm, the atoms are relaxed at fixed strain under the field's forces on their zero-field Born charges, with the symmetry that the field leaves. Gaps are on a finer mesh through Γ. A hybrid's is for the r²SCAN+rVV10 structure, as PBEsol's gap there plus the hybrid's change from it on a coarse mesh. The dielectric-dependent hybrid is PBE0 with its share of exact exchange set to 1 over PBEsol's mean optical permittivity there.", "definitions": "Permittivities are relative and at fixed strain, for one domain with classical ions at 0 K, and have no part from moving walls, hopping defects or carriers. a, b and c are the conventional axes of the ideal rutile structure, as this cell deforms them. Where it shears them, values along a, b and c are along the three perpendicular directions that lie nearest to them. A mean is a third of the trace. A numerical range is for every force constant being 0.1 eV/Å² stiffer or softer, and a permittivity is given as over a value where a direction that carries a dipole is too flat to resolve. The permittivity between two fields is the change in electric displacement over the change in field, each applied to the relaxed cell. An axis's soft mode is the lowest transverse vibration that gives at least a tenth of the ions' permittivity along it, or else the one that gives most. Where several give about a tenth, a slight change in the forces can change which that is. A negative frequency is an imaginary one. A polar distortion is one that allows a polarisation which the ions on their ideal sites wouldn't, and may be only a dopant's off-centring. Shifts are from the nearest ideal sites, less the anions' mean shift. Their polarisation has no part from the electrons, and includes that of the atoms that move around a dopant or vacancy, which isn't ferroelectricity. Space groups hold within 0.012 Å, and coordinations are Hoppe's effective ones. A cell's framework is the bonds of the cations on Ti's sites, up to 1.3 times each one's mean length. The cell counts as its phase while it keeps most of the ideal framework's bonds, gains few others, and keeps roughly its shape, so it may be tilted, distorted, or rebuilt around a dopant.", "known_errors": ["Against measurements, where the first method is judged by marks that were set beforehand. In these checks alone, a cell with any polar distortion counts as having a 1/ε of 0, since none of the measured crystals is ferroelectric.", "1/ε of rutile, anatase, SnO₂ and GeO₂ at room temperature, in r²SCAN+rVV10, PBEsol and the LDA: 7 values are off by a mean 27%, 31% and 21%, or with signs −23%, −31% and −19% (mark 20%). That misses.", "1/ε of rutile, titanates and BaZrO₃ under 50 K, in r²SCAN+rVV10, PBEsol and the LDA: 6 values are off by a mean 32%, 49% and 31%, or with signs −27%, −49% and −2.7% (mark 20%). That misses.", "1/ε between undoped oxides or their axes, in r²SCAN+rVV10, PBEsol and the LDA: 20 changes are off by 23%, 24% and 26% of their mean size (mark 50%); the sign is right in 20, 20 and 20 of 20 (mark 80%). That passes. Scored again afterwards, with each polar cell's own permittivity: 20 changes are off by 24%, 26% and 26% of their mean size; the sign is right in 20, 19 and 20 of 20.", "1/ε with doping or alloying, in rutile, perovskites and MgO, where Al in rutile has only a sign, in r²SCAN+rVV10, PBEsol and the LDA: 7 changes are off by 132%, 122% and 136% of their mean size (mark 50%); the sign is right in 8, 5 and 7 of 10 (mark 80%). That misses. Scored again afterwards, with each polar cell's own permittivity: 7 changes are off by 62%, 72% and 63% of their mean size; the sign is right in 8, 6 and 7 of 10.", "SrTiO₃'s permittivity between ±1 MV/cm at room temperature, from a fit that is probably extrapolated, and which of two directions in rutile a field lowers more, in r²SCAN+rVV10, PBEsol and the LDA: 1 value is off by 39%, 54% and 17%, or with signs 39%, 54% and 17% (mark 30%); the sign is right in 1, 1 and 1 of 1 (mark 100%). That misses.", "Undoped oxides' soft modes at room temperature, in r²SCAN+rVV10, PBEsol and the LDA: 11 values are off by a mean 17%, 27% and 15%, or with signs −14%, −27% and −9% (mark 15%). That misses.", "Undoped oxides' lattice constants at room temperature, in r²SCAN+rVV10, PBEsol and the LDA: 12 values are off by a mean 0.2%, 0.3% and 1.2%, or with signs −0.2%, −0.3% and −1.2% (mark 0.5%). That passes.", "Undoped oxides' optical permittivity, which for the first method is PBEsol's on its structure, in r²SCAN+rVV10, PBEsol and the LDA: 7 values are off by a mean 15%, 16% and 15%, or with signs 15%, 16% and 15% (mark 10%). That misses.", "Undoped oxides' gaps, mostly optical ones, in HSE06, the dielectric-dependent hybrid, r²SCAN+rVV10, PBEsol and the LDA: 18 values are off by a mean 8%, 6%, 29%, 42% and 40%, or with signs −2.6%, 3.0%, −29%, −42% and −40% (mark 10%); 11 changes are off by 38%, 20%, 38%, 48% and 43% of their mean size (mark 50%); the sign is right in 10, 11, 10, 9 and 10 of 11 (mark 80%). That passes.", "Undoped rutile TiO₂ is much too soft here. Its permittivity in r²SCAN+rVV10 is about 270 along a and 440 along c, against a measured 90 and 167 at room temperature, and 115 and 251 at 4 K (Samara and Peercy). So it probably turns polar too readily with strain or dopants. In PBEsol even the stress-free crystal distorts, by its vibration at (½, ½, ¼), which the real one doesn't.", "A ferroelectric cell's permittivity is that of one frozen domain. So a dopant or strain that makes it more polar can lower it here, and yet raise it at room temperature, by bringing the Curie point nearer. No such permittivity has a check against measurements.", "A finer k-mesh moved a soft mode's force constant by up to 0.1 eV/Å² in rutile, anatase and SrTiO₃, which is about 3% of a permittivity of 100, and 30% of one of 1,000. Equivalent axes can differ by as much. Four cases were repeated whole on finer meshes, which moved their gaps by under 1%.", "In the first 63 repeats in Quantum ESPRESSO, with other potentials, PBEsol's 1/ε differed by a median 3%. Soft crystals differed more: KTaO₃'s permittivity was about 330 here and 2,500 there, and BaO's 109 and 75.", "A doped cell is one arrangement, and not an average over them. So the arrangement, and the cell's shape, can decide the sign of a change, and of a trend with the share.", "The learned potential slightly favours polar forms. Of the first 135 cells that were searched again from another seed, two ended lower, by 1 and 4 meV per formula unit. "], "doubts": ["Some of these results are doubtful; see the notes after them."], "static_permittivity_along_a_b_c": {"r²SCAN+rVV10": [55.6, 72.1, 84.8], "PBEsol": [31.0, 31.7, 48.8], "LDA": [87.2, 111, 115]}, "mean_static_permittivity": {"r²SCAN+rVV10": 70.8, "PBEsol": 37.2, "LDA": 105}, "principal_static_permittivities": {"r²SCAN+rVV10": [50.2, 68.1, 94.2], "PBEsol": [15.2, 47.0, 49.3], "LDA": [66.2, 78.9, 169]}, "optical_permittivity_along_a_b_c": {"PBEsol on the r²SCAN+rVV10 structure": [6.05, 6.02, 7.05], "PBEsol": [5.4, 5.31, 6.49], "LDA": [6.28, 6.25, 7.21]}, "along each form's most polarisable axis (c in r²SCAN+rVV10 and the LDA, by r²SCAN+rVV10's values; c in PBEsol)": {"static_permittivity's_numerical_range": {"r²SCAN+rVV10": [79.2, 92.7], "PBEsol": [47.6, 50.2], "LDA": [98.3, 155]}, "permittivity_between_fields_of_±1_MV_per_cm": {"r²SCAN+rVV10": 89.1, "PBEsol": 49.2, "LDA": 111}, "polarisation_gained_in_each_field_uC_per_cm2": {"r²SCAN+rVV10": [6.81, 8.79], "PBEsol": [4.1, 4.43], "LDA": [8.43, 11.13]}, "energy_stored_in_each_field_J_per_cm3": {"r²SCAN+rVV10": [3.31, 4.68], "PBEsol": [2.03, 2.25], "LDA": [3.96, 5.54]}}, "soft_mode_along_a_b_c_per_cm": {"r²SCAN+rVV10": [193, 38, 74], "PBEsol": [210, 227, 101], "LDA": [29, 29, 29]}, "its_share_of_the_ions'_permittivity": {"r²SCAN+rVV10": [0.35, 0.13, 0.18], "PBEsol": [0.14, 0.17, 0.33], "LDA": [0.28, 0.45, 0.25]}, "the_cell's_lowest_and_highest_optical_vibration_per_cm": {"PBEsol": [60, 866]}, "gap_eV": {"r²SCAN+rVV10": 2.51, "PBEsol": 2.56, "LDA": 2.04, "HSE06": 3.7, "dielectric-dependent hybrid": 3.57}, "dielectric-dependent_hybrid's_share_of_exact_exchange": 0.157, "space_group": {"r²SCAN+rVV10": "P1, with a polar distortion", "PBEsol": "P1, with a polar distortion", "LDA": "P1, with a polar distortion"}, "a_b_c_A": {"r²SCAN+rVV10": [4.718, 4.736, 3.068], "PBEsol": [4.893, 4.876, 3.042], "LDA": [4.642, 4.692, 3.034]}, "angles_deg": {"r²SCAN+rVV10": [90.4, 89.6, 92.7], "PBEsol": [89.2, 90.5, 97.2], "LDA": [90.4, 89.6, 91.9]}, "volume_per_formula_unit_A3": {"r²SCAN+rVV10": 34.23, "PBEsol": 35.99, "LDA": 33.02}, "mean_polar_shift_of_Ti_along_a_b_c_A": {"r²SCAN+rVV10": [0.082, -0.032, 0.023], "PBEsol": [0.097, -0.09, 0.039], "LDA": [0.079, -0.024, 0.015]}, "polarisation_of_the_ions'_shifts_by_formal_charges_uC_per_cm2": {"r²SCAN+rVV10": 11.5, "PBEsol": 20.4, "LDA": 11.9}, "saddles_that_it_left": {"PBEsol": ["Cm, with a vibration of 48i per cm, for a gain of 4.38 meV per formula unit"]}, "what_explains_them_in_r²SCAN+rVV10": {"by_element": {"Ti": {"mean_bond_A": 1.928, "shortest_bond_A": 1.799, "coordination": 5.1, "largest_shift_A": 0.36, "mean_PBEsol_born_charge_along_a_b_c_e": [5.48, 5.38, 6.59]}, "Nd": {"mean_bond_A": 2.292, "shortest_bond_A": 2.232, "coordination": 5.9, "largest_shift_A": 0.4, "mean_PBEsol_born_charge_along_a_b_c_e": [4.21, 4.23, 5.3]}, "Ta": {"mean_bond_A": 1.986, "shortest_bond_A": 1.911, "coordination": 5.9, "largest_shift_A": 0.13, "mean_PBEsol_born_charge_along_a_b_c_e": [6.79, 7.14, 8.53]}, "O": {"largest_shift_A": 0.48, "mean_PBEsol_born_charge_along_a_b_c_e": [-2.74, -2.73, -3.33]}}, "framework's_bonds": {"ideal": 48, "lost": 1, "new": 0}, "valence_edge": {"over_the_mean_potential_at_the_oxygen_cores_eV": 122.64, "elements'_shares": {"O": 0.98}}, "conduction_edge": {"over_the_mean_potential_at_the_oxygen_cores_eV": 125.15, "elements'_shares": {"Ti": 0.92, "O": 0.05}}}, "changes": {"from": "rutile TiO₂, stress-free", "1000 over the mean static permittivity": {"r²SCAN+rVV10": 11.0, "PBEsol": 24.8, "LDA": 5.5, "methods_agree_on_the_sign": "yes"}, "the permittivity between fields of ±1 MV/cm along the most polarisable axis": {"r²SCAN+rVV10": -214.9, "PBEsol": -365.8, "LDA": -161.0, "methods_agree_on_the_sign": "yes"}, "the gap, in eV": {"r²SCAN+rVV10": 0.3, "PBEsol": 0.69, "LDA": 0.2, "HSE06": 0.3, "dielectric-dependent hybrid": 0.57, "methods_agree_on_the_sign": "yes"}}, "wholly_in_r²SCAN+rVV10": {"method": "The same structure and force constants, with r²SCAN+rVV10's own optical permittivity and Born charges, from finite fields on a k-mesh of their own. In tests in PBEsol, such meshes made the optical permittivity 2 to 3% too low.", "static_permittivity_along_a_b_c": [53.5, 69.6, 80.8], "optical_permittivity_along_a_b_c": [5.35, 5.31, 6.27]}, "r²SCAN+rVV10_structure": {"cell_A": [[4.605, 4.623, 0.003], [4.829, -4.846, 0.033], [-4.738, 0.13, -6.153]], "fractional_positions": {"Ti": "0.3856 0.9306 0.7728; 0.8747 0.3414 0.7397; 0.2613 0.2503 0.4872; 0.6484 0.1500 0.2561; 0.0181 0.9794 0.0096; 0.4705 0.5189 0.9653", "Nd": "0.0660 0.6131 0.2482", "Ta": "0.7413 0.7526 0.5119", "O": "0.3712 0.1848 0.7504; 0.3586 0.5579 0.7311; 0.0715 0.7947 0.5728; 0.4603 0.7715 0.5338; 0.1376 0.2934 0.2520; 0.1314 0.9395 0.2459; 0.1822 0.4827 0.9667; 0.8708 0.0742 0.7551; 0.8738 0.6869 0.7560; 0.5542 0.2343 0.4843; 0.9457 0.2338 0.4907; 0.6623 0.4358 0.2728; 0.3194 0.0078 0.0148; 0.7039 0.0071 0.0101; 0.6447 0.7936 0.2464; 0.7467 0.4655 0.9260"}}, "notes_on_the_results": {"doubts": ["The rutile cell ends in another form in PBEsol than in r²SCAN+rVV10 and the LDA, so their values are for different structures, in which some distances differ by about 0.6 Å or more, even at one volume.", "The rutile cell is partly rebuilt, since in PBEsol and the LDA its framework has 1 bond that the ideal phase lacks.", "The functionals end in different forms of the rutile cell, whose framework's bonds number 47 in r²SCAN+rVV10, 45 in PBEsol and 49 in the LDA.", "In the LDA a vibration that carries a dipole is so soft that the static permittivity along each form's most polarisable axis (c in r²SCAN+rVV10 and the LDA, by r²SCAN+rVV10's values; c in PBEsol) is uncertain by more than 20%.", "The functionals differ more than twofold on the static permittivity along each form's most polarisable axis (c in r²SCAN+rVV10 and the LDA, by r²SCAN+rVV10's values; c in PBEsol).", "In r²SCAN+rVV10, PBEsol and the LDA the cell is polar, so its permittivity may be a frozen ferroelectric's, and far from that at room temperature."]}, "run_times": ["a search with the learned potential PET-MAD, 3 runs (24 atoms): 103 to 193 s each on 16 vCPUs (AMD EPYC).", "PBEsol relaxation in VASP, 18 runs (24 atoms): 119 to 1,276 s each on 16 vCPUs (AMD EPYC, Intel Xeon).", "PBEsol forces on displaced atoms in VASP, 26 runs (24 atoms): 846 to 1,548 s each on 16 vCPUs (AMD EPYC, Intel Xeon).", "r²SCAN+rVV10 relaxation in VASP, 10 runs (24 atoms): 669 to 1,717 s each on 16 vCPUs (AMD EPYC, Intel Xeon).", "PBEsol permittivity and Born charges by perturbation theory in VASP, 3 runs (24 atoms): 914 to 1,551 s each on 16 vCPUs (AMD EPYC, Intel Xeon).", "r²SCAN+rVV10 forces on displaced atoms in VASP, 24 runs (24 atoms): 510 to 1,461 s each on 16 vCPUs (AMD EPYC, Intel Xeon).", "LDA relaxation in VASP, 4 runs (24 atoms): 197 to 1,227 s each on 16 vCPUs (AMD EPYC).", "LDA forces on displaced atoms in VASP, 13 runs (24 atoms): 126 to 1,170 s each on 16 vCPUs (AMD EPYC, Intel Xeon).", "r²SCAN+rVV10 relaxation under constant forces in VASP, 4 runs (24 atoms): 1,125 to 2,080 s each on 16 vCPUs (AMD EPYC).", "r²SCAN+rVV10 levels on a fine mesh in VASP (24 atoms): 724 s on 16 vCPUs (AMD EPYC).", "PBEsol relaxation under constant forces in VASP, 2 runs (24 atoms): 365 to 468 s each on 16 vCPUs (AMD EPYC).", "PBEsol levels on a fine mesh in VASP, 4 runs (24 atoms): 277 to 459 s each on 16 vCPUs (AMD EPYC).", "LDA permittivity and Born charges by perturbation theory in VASP (24 atoms): 1,249 s on 16 vCPUs (AMD EPYC).", "LDA relaxation under constant forces in VASP, 2 runs (24 atoms): 715 to 742 s each on 16 vCPUs (AMD EPYC).", "LDA levels on a fine mesh in VASP (24 atoms): 331 s on 16 vCPUs (AMD EPYC).", "HSE06 single point in VASP, 3 runs (24 atoms): 1,077 to 1,491 s each on 32 vCPUs (AMD EPYC, Intel Xeon).", "dielectric-dependent hybrid single point in VASP (24 atoms): 1,223 s on 32 vCPUs (AMD EPYC).", "r²SCAN+rVV10 permittivity and Born charges in finite fields in VASP (24 atoms): 867 s on 32 vCPUs (AMD EPYC).", "a search with the learned potential PET-MAD (24 atoms): 159 s on 32 vCPUs (AMD EPYC)."]}